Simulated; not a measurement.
{"property": "binding of a point defect to a dislocation", "host": "AlSb", "host_structure": "zinc-blende", "dislocation": "90° Shockley partial", "burgers_vector": "1/6⟨112⟩, 2.52 Å long", "line": "⟨110⟩", "glide_plane": "{111}", "core": "Al core", "form": "glide set, with the double-period reconstruction", "defect": "interstitial O", "series": ["Interstitials at the 90° Shockley partial (Al core; double period) in AlSb, by defect", "Interstitial O at the dislocations of AlSb, by dislocation"], "definition": "The defect's energy in the perfect crystal less that at its best place found at the core, each over the same cell without it, so that a positive value means attraction. The defect is defined by the atoms added and removed, and may take any shape. The main value has the Fermi level at the middle of each method's own gap, and on each side the charge that HSE06 makes stable there, among those found. The cores' own bands keep their filling.", "cell": "A periodic cell of 576 atoms, 17.5 Å long along the line, has two straight dislocations of opposite sign, joined by a ribbon of intrinsic stacking fault. Each lies 21 Å from the nearest other, and the cell was strained to cancel its mean stress, except along the line. The two cores are chemically unlike, and can carry opposite charges, which shifts each one's electrostatic potential. One dislocation takes the defect.", "method": "Plane-wave PAW DFT in our DFT code, at 0 K, with no vibrations or spin–orbit coupling. Every run has a cutoff of 330 eV (the middle of its fade, and below the program's default for many elements), with our DFT code's larger frozen core for Sb, and Gaussian smearing of 0.01 eV. r²SCAN relaxed the structures, at its own lattice. The values in HSE06 and a dielectric-dependent r²SCAN hybrid (9.7% exact exchange, which is 1/ε∞ in r²SCAN) are single points on those. Each supercell's energy follows our DFT code's search for lower electronic states, magnetic ones included. The reference is a perfect supercell of 576 atoms with the same length along the line. Forces are under 0.02 eV/Å, at the k-point (¼, ¼, ¼). Charged cells have Kumagai and Oba's correction, with r²SCAN's static permittivity (a mean of 11.6), and the two cells are aligned by the potential at the atoms farthest from the cores. A charge counts only where our own test finds its carriers bound to the defect, and not spread through the cell or along a core. A carrier that only a hybrid's own relaxation would trap is missed.", "search": "At the core the learned potential PET-MAD made 96 relaxations, from unlike hollows and other places and from random leaps. At each charge of the main search another learned potential relaxed 76 starts. In 232 more in all, the interstitial had changed places with a near atom. DFT relaxed 26 structures: the lowest of those, and at other charges its own lowest and some with a bond opened. The perfect crystal was searched likewise, with 9 in DFT.", "known_errors": "This kind of calculation missed its small check against measurements. In Si, r²SCAN binds neutral O 44% and neutral B 90% more strongly than measured, and neutral Au 53% more weakly, though measurements average over sites. A weaker check of sites, mostly against images of nitride alloys, passed with 9 of 10: in eight cases in GaN, AlN and diamond (four from one experiment) r²SCAN puts the solute on the observed side of the core, as its size alone would, and in GaN it picks the dislocation that gathers more Al, but not the one that gathers more Mg. Binding energies in other hosts, and the charge levels, are unchecked. In 15 repeats, a cell with 1.8 times the atoms changed r²SCAN's binding by 0.025 eV (3%) on average, and by up to 0.08 eV (20%) for a charged dopant in GaAs. In 5, a longer line changed it by 0.016 eV (1%) on average. In 29 random cases, two searches from different seeds, one twice as wide and neither with exchanges of atoms, gave main values within 0.05 eV in 25. For a vacancy and an interstitial in SiC they differed by 0.6 and 0.7 eV (19 and 66%). In 6 cases the energy at some charge differed by over 0.1 eV, so the other charges and the levels are less sure. On 67 bindings in 14 semiconductors, r²SCAN in VASP differed by 0.024 eV (2%) on average, and at most by 0.18 eV (43%), for Cu in InP. That leaves out five in which VASP ended in another spin state, and those in which it gave no value. In 58 tests of r²SCAN, PBEsol and RPBE on small cells, these settings gave forces within 0.5% of those at 600 eV with the default cores.", "charge": {"at_the_core": 0, "in_the_perfect_crystal": -2}, "binding_energy_eV": {"r²SCAN": 1.87, "HSE06": 2.01, "dielectric-dependent r²SCAN hybrid": 2.01}, "by_charge": {"+3": {"r²SCAN at the core": "3 Al at 1.79–1.88 Å, 1.0 μB, but not stable while the clean core is neutral, so the core itself may hold these carriers", "r²SCAN in the perfect crystal": "not calculated"}, "+2": {"r²SCAN at the core": "3 Al at 1.79–1.88 Å, 0.0 μB", "r²SCAN in the perfect crystal": "leaves holes in a band"}, "+1": {"r²SCAN at the core": "2 Al at 1.68–1.69 Å, 1.0 μB", "r²SCAN in the perfect crystal": "not calculated"}, "0": {"r²SCAN at the core": "2 Al at 1.68–1.69 Å, 0.0 μB", "r²SCAN in the perfect crystal": "1 Al + 1 Sb at 1.68–1.93 Å, 0.0 μB", "binding_eV": {"r²SCAN": 2.47, "HSE06": 2.39}}, "−1": {"r²SCAN at the core": "not calculated", "r²SCAN in the perfect crystal": "3 Al at 1.82–1.85 Å, 1.0 μB"}, "−2": {"r²SCAN at the core": "changes the other dislocation's bonds, probably by passing carriers to it", "r²SCAN in the perfect crystal": "3 Al at 1.85 Å, 0.0 μB"}}, "charge_levels": {"about": "Transitions between the charges that count, in eV above the perfect crystal's valence edge, so with no shallow, hydrogen-like ones. HSE06 has only the charges that r²SCAN makes stable, or nearly so, in or near its gap, at the core or in the crystal. The core's are given only within the window in which the clean core stays neutral, as judged by the clean array's bands and by opening a bond to trap two carriers.", "r²SCAN": {"crystal's_gap": 1.52, "in_the_perfect_crystal": {"0/−2": 0.46}, "window": [0.31, 0.85], "at_the_core": {"+2/0": 0.41}, "binding_eV_with_the_Fermi_level_at_the_window's_ends": [2.67, 1.69]}, "HSE06": {"crystal's_gap": 1.79, "in_the_perfect_crystal": {"0/−2": 0.7}, "window": [0.37, 1.15], "at_the_core": {"+2/0": 0.59}, "binding_eV_with_the_Fermi_level_at_the_window's_ends": [2.84, 1.5]}}, "by_place": {"about": "r²SCAN's binding at each unlike place that it relaxed, with the charge 0 there and in the perfect crystal. It leaves out 1 where the defect didn't hold that charge or the other dislocation changed, which may be lower.", "columns": ["x from the core's middle (Å)", "y", "the clean site's volume (% over the crystal's)", "nearest atoms", "binding (eV)"], "rows": [[1.9, 0.1, -0.4, "2 Al at 1.68–1.69 Å", 2.47], [-1.9, 0.1, -0.6, "2 Al at 1.68–1.69 Å", 2.46], [-1.9, 0.0, 0.1, "2 Al at 1.69 Å", 2.25], [-2.1, 0.4, 0.3, "3 Al at 1.77–1.97 Å", 1.78], [1.8, -0.8, 1.5, "3 Al at 1.80–1.90 Å", 1.74]]}, "structures_in_r²SCAN": {"about": "Of the main states. Atoms are given in Å from the guest, with z along the line, and at the core y normal to {111}. The crystal's nearest neighbours are 2.68 Å apart. An interstitial's clean site is the six nearest atoms of the clean cell. A Löwdin charge depends on its basis, and suits only a comparison of the two places.", "clean_core": {"period_ang": 8.74, "in_8.74_ang_of_line": {"rings_of_3_4_5_or_7_atoms": {"5": 4, "7": 8}, "atoms_without_their_four_usual_neighbours": {"Al bonded to 1 Al and 3 Sb": 4}}, "shortest_and_longest_bonds_ang": {"Al–Sb": [2.62, 2.8], "Al–Al": [2.6, 2.6]}, "least_and_greatest_bond_angle_deg": [91, 136]}, "at_the_core": {"ang_from_the_core's_middle": 1.9, "side": "level with its middle", "clean_site's_Voronoi_volume_percent_over_the_crystal's": -0.4, "nearest_atoms": "2 Al at 1.68–1.69 Å", "host_atoms_that_moved_over_0.3_bonds": 0, "Lowdin_charge_e": -0.89, "moment_added_to_the_cell_muB": 0.0, "atoms": ["O 0.00 0.00 0.00", "Al 1.60 0.22 -0.45", "Al -1.44 0.17 0.86", "Sb -2.86 -0.91 -1.09", "Sb 2.77 -0.92 1.62", "Sb 1.83 2.85 -0.68", "Sb -1.11 -0.87 3.36", "Sb -1.95 2.75 1.43", "Sb 2.52 -0.85 -2.74", "Al 0.53 3.65 1.48", "Al 1.41 -0.02 3.72", "Al -2.08 -3.47 -0.76", "Al 2.13 -3.52 1.50", "Sb -1.94 2.72 -2.94", "Al -2.68 0.21 -3.58", "Sb -0.53 -4.32 1.37", "Al 0.55 3.58 -2.89"]}, "in_the_perfect_crystal": {"nearest_atoms": "3 Al at 1.85 Å", "host_atoms_that_moved_over_0.3_bonds": 0, "Lowdin_charge_e": -0.87, "moment_added_to_the_cell_muB": 0.0, "charge_correction_eV": 0.23, "atoms": ["O 0.00 0.00 0.00", "Al -1.66 -0.76 0.28", "Al 0.16 1.82 0.28", "Al 1.08 -0.76 -1.29", "Sb 1.61 1.77 -1.95", "Sb -1.13 -2.11 -1.95", "Sb -2.50 1.77 0.42", "Al 1.54 -1.09 2.68", "Sb 2.75 -1.95 0.45", "Sb 1.50 1.59 2.60", "Sb -1.00 -1.95 2.60", "Al 0.22 2.56 -4.04", "Al -2.34 -1.07 -4.04", "Al -3.62 2.56 -1.82"]}}, "run_times": ["r²SCAN relaxation of the host alone in the dipole's cell, with a search for lower electronic states, in our DFT code (576 atoms): 659 s on 32 vCPUs (AMD EPYC).", "a search of a defect's sites and shapes, with the learned potential PET-MAD, 2 runs (576 atoms): 392 to 608 s each on 16 vCPUs (AMD EPYC, AMD EPYC 9755).", "r²SCAN relaxation of the defect in the dipole's cell, with a search for lower electronic states, in our DFT code, 26 runs (577 atoms): 38 to 305 s each on one H100.", "relaxations with a learned potential, and not DFT, 15 runs (577 atoms): 7 to 23 s each on one shared H100.", "r²SCAN relaxation of the host after the guest has left, in the dipole's cell, with a search for lower electronic states, in our DFT code, 4 runs (576 atoms): 71 to 80 s each on one H100.", "HSE06 single point of the defect in the dipole's cell, with a search for lower electronic states, in our DFT code, 3 runs (577 atoms): 70 to 75 s each on one H100.", "HSE06 single point of the host alone in the dipole's cell, with a search for lower electronic states, in our DFT code (576 atoms): 63 s on one H100.", "r²SCAN relaxation of carriers that the clean core traps, in the dipole's cell, with a search for lower electronic states, in our DFT code, 2 runs (576 atoms): 35 to 84 s each on one H100.", "HSE06 single point of carriers that the clean core traps, in the dipole's cell, with a search for lower electronic states, in our DFT code (576 atoms): 69 s on one H100.", "dielectric-dependent r²SCAN hybrid single point of the defect in the dipole's cell, with a search for lower electronic states, in our DFT code (577 atoms): 112 s on one H100.", "dielectric-dependent r²SCAN hybrid single point of the host alone in the dipole's cell, with a search for lower electronic states, in our DFT code (576 atoms): 90 s on one H100.", "r²SCAN relaxation of the host alone in the perfect supercell, with a search for lower electronic states, in our DFT code (576 atoms): 31 s on one H100.", "r²SCAN relaxation of the defect in the perfect supercell, with a search for lower electronic states, in our DFT code, 9 runs (577 atoms): 38 to 444 s each on one H100.", "HSE06 single point of the defect in the perfect supercell, with a search for lower electronic states, in our DFT code, 2 runs (577 atoms): 74 to 81 s each on one H100.", "HSE06 single point of the host alone in the perfect supercell, with a search for lower electronic states, in our DFT code (576 atoms): 67 s on one H100.", "dielectric-dependent r²SCAN hybrid single point of the defect in the perfect supercell, with a search for lower electronic states, in our DFT code (577 atoms): 112 s on one H100.", "dielectric-dependent r²SCAN hybrid single point of the host alone in the perfect supercell, with a search for lower electronic states, in our DFT code (576 atoms): 93 s on one H100."]}